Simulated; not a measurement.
{"formula": "MoNi12Cu3", "space_group": "P4/mmm", "property": "orbital make-up of the electronic states", "method": {"name": "r²SCAN, with Löwdin's projections of the states", "program": "our DFT code", "known_error": "In our tests on 61 crystals, our DFT code and VASP agreed within 0.05 eV on a centre and 1 point on a share nine times in ten, but another choice of orbitals often changes a share by 10 to 60% of itself, and typically moves a centre by 0.1 eV, or by 0.3 for an early metal's d and 0.7 for a metal's p."}, "notes": ["Our DFT code projects the states on free atoms' orbitals, made orthogonal by Löwdin's method, and our own script averages over energy, so counts and shares are approximate.", "A shell's centre is the mean energy of the middle 80% of its filled states, over all its element's atoms, and its marks are the means around their 10% and 90% points. Its count includes its share of the bonds, so a formally empty shell has one too.", "Energies are from the Fermi level, and states are counted down to −12 eV, or −17 for Mo 4d. A shell may have gaps between its marks, so its centre is a mean and needn't be a level. Weight in a distant band can pull a mark far out, and the centre too.", "Densities of states are of both spins, and are converged to about 5%, except beside narrow peaks and in dips. Those at the Fermi level are averaged over about 0.1 eV, so beside a steep edge they take in its tail.", "The rest of the states lies in shells that aren't named, such as most elements' outer s, or in no orbital, as between the atoms. Most metals' empty p shells aren't projected on, so their neighbours' counts and shares take in part of that weight.", "The remaining notes are on the crystal's structure and ground state.", "r²SCAN can give a metal moments that are too large, or that the real one lacks, and can choose the wrong order."], "caution": "The crystal's structure or ground state is in some doubt; see the notes after the results.", "structure": {"cell": {"a": 3.529, "c": 14.038}, "sites": [["Mo", "1a", 0, 0, 0], ["Ni", "1c", 0.5, 0.5, 0], ["Ni", "1d", 0.5, 0.5, 0.5], ["Ni", "2h", 0.5, 0.5, 0.2531], ["Ni", "4i", 0, 0.5, 0.1278], ["Ni", "4i", 0, 0.5, 0.3766], ["Cu", "1b", 0, 0, 0.5], ["Cu", "2g", 0, 0, 0.2542]], "relaxed_in": "r²SCAN", "starting_structure": "a calculated one from the Alexandria database"}, "values": {"filled_shells": {"Mo 4d": {"electrons_per_atom": 5.4, "centre_eV": -3.67, "lower_mark_eV": -5.5, "upper_mark_eV": -1.0}, "Ni 3d": {"electrons_per_atom": 8.8, "centre_eV": -2.05, "lower_mark_eV": -4.1, "upper_mark_eV": -0.6}, "Cu 3d": {"electrons_per_atom": 9.7, "centre_eV": -2.93, "lower_mark_eV": -4.4, "upper_mark_eV": -1.1}}, "states_at_the_fermi_level_per_eV_per_atom": 0.79, "mean_states_per_eV_per_atom_in_ranges_from_the_fermi_level": {"−1.5 to 0 eV": 1.95, "−0.3 to 0 eV": 1.18, "0 to 0.3 eV": 0.64, "0 to 1.5 eV": 0.64}, "shares_at_the_fermi_level_percent": {"Ni 3d": 74, "Mo 4d": 7, "Cu 3d": 6, "the rest": 13}, "states_at_the_fermi_level_per_eV_per_atom_of_its_element": {"Mo 4d": 0.94, "Ni 3d": 0.78, "Cu 3d": 0.27}}, "ground_state": {"method": "r²SCAN", "program": "our DFT code", "energy_above_hull_meV_per_atom": 44, "magnetic_order": "antiferromagnetic", "kind_of_order_is_decided_in_this_method": false}, "notes_on_the_results": {"notes": ["Within 1.5 eV of the Fermi level the density of states, per eV and atom and averaged over about 0.1 eV, is highest (2.75) at −0.90 eV. Within 1.5 eV of the Fermi level it is lowest (0.32) at +1.45 eV.", "The remaining notes are on the crystal's structure and ground state.", "The magnetic order is undecided, since the lowest states are too close to rank with confidence."]}, "run_times": {"this_property": ["Our DFT code, r²SCAN single point with density of states (32 atoms, 300 k-points, 1,083-point k-mesh for the density of states, spin-polarised): 2.1 min on 16 vCPUs (AMD EPYC)."]}}